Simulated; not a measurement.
{"formula": "Ca2GaIrO6", "space_group": "P2_1/c", "property": "lattice thermal conductivity", "of": {"temperature_K": 600}, "method": {"name": "the phonons' Boltzmann equation with three-phonon, four-phonon and isotope scattering but none by spins, and wave-like tunnelling between branches, on forces from r²SCAN", "program": "The DFT code, phono3py 4.13 and FourPhonon 1.3, with our own scripts for the force constants", "known_error": "Our test against measurement left out runs that failed such a check."}, "notes": ["The crystal is taken as perfectly ordered, and any mixing of its elements on one kind of site, as in a solid solution, would usually lower the conductivity, and greatly if their masses differ widely.", "An element's sites are numbered in the order in which the structure lists them.", "Wavevectors q are in the reciprocal axes of the conventional cell.", "The values leave out spin–orbit coupling.", "The remaining notes are on the crystal's structure and ground state.", "The magnetic orders were compared without spin–orbit coupling, which is strong on Ir, and can change which is lowest.", "r²SCAN can choose the wrong magnetic order, or give one to a crystal that really has none."], "caution": "Some of these results are doubtful; see the notes after them.", "structure": {"cell": {"a": 5.357, "b": 5.471, "c": 9.36, "beta": 125.3}, "sites": [["Ca", "4e", 0.2593, 0.0529, 0.7476], ["Ga", "2a", 0, 0, 0], ["Ir", "2d", 0.5, 0, 0.5], ["O", "4e", 0.1578, 0.0234, 0.247], ["O", "4e", 0.2498, 0.7072, 0.0489], ["O", "4e", 0.3481, 0.21, 0.0431]], "relaxed_in": "r²SCAN", "starting_structure": "a calculated one from the Alexandria database"}, "values": {"conductivity_W_per_m_K": null}, "ground_state": {"method": "r²SCAN", "program": "dft", "energy_above_hull_meV_per_atom": 29, "magnetic_order": "antiferromagnetic"}, "notes_on_the_results": {"notes": ["The conductivity isn't settled, since the fitted force constants miss the cubic forces by 32.1%, where the limit is 25%. That is a failure of the fit, which in a magnet or a metal can come of the electrons changing their state as the atoms move.", "The solution itself came to 3.08 W/(m K), as a mean over directions. That and the figures below may be far off, and count as no values. The force constants were fitted to the forces in 36 randomly displaced supercells, without the long-range forces of Born charges, for which the crystal's gap in r²SCAN is too narrow.", "By direction, the solution came to 2.81 W/(m K) along a, 3.03 along b and 3.21 along c, and its principal values are 2.81, 3.03 and 3.40. The lowest lies 1° from a.", "The forces are those of the antiferromagnetic state that was calculated, at 0 K. Its spins then have less symmetry than the crystal, so the fit averages the force constants over their domains, and misses the harmonic forces by 4.6%. Heat that the spins carry is left out, and so is their scattering of phonons. That scattering would lower the lattice's part, above all where the spins are disordered. In our test at 300 K, MnF₂, MnO and MnTe, and NiO and Fe₂O₃ with a U, came out at 0.7 to 1.4 times their measured conductivities, but Cr₂O₃ at 3.4 times.", "The heat capacity is 3.47 MJ/(m³ K). In displacements as large as classical thermal motion's, the cubic forces are 24% of the harmonic ones. The strongest bonds set that figure, which says little of a loosely held atom. Over all the modes, most of which carry little heat, the phonons' widths are on average 5.1% of their frequencies. Four-phonon collisions make 11% of the scattering of those that carry the heat.", "Half of the heat is carried by phonons below 75 cm⁻¹, and nine tenths below 205, in a spectrum that reaches 751 and whose widest gap runs from 656 to 717. Half is carried by free paths of over 13 nm, in modes that hold 0.62% of the heat capacity. Half is carried by phonons that are faster than 3.2 km/s, and half by those that live longer than 3.3 ps. These medians follow whichever modes still carry the heat, so more scattering can raise them.", "By frequency, in steps of 50 cm⁻¹ from zero, the shares of the heat are 24, 44, 14, 7, 3, 2 and 1%, with 5% above 350. By branch, counted from the lowest at each wavevector, the first 6 carry 20, 24, 27, 4, 4 and 1%, and the other 54 together 20%.", "These are the 8 modes with the largest shares of the heat on this mesh of 315 wavevectors, each with its number of equivalent wavevectors, its frequency, speed and lifetime, and their joint share: branch 3 at q = (1/9, 0, −2/9), ×2, 54 cm⁻¹, 6.2 km/s, 12 ps, 3.9%; branch 3 at q = (0, 1/7, 1/5), ×4, 82 cm⁻¹, 6.2 km/s, 6.3 ps, 3.8%; branch 3 at q = (1/9, 0, −1/45), ×2, 49 cm⁻¹, 6.1 km/s, 12 ps, 3.8%; branch 2 at q = (0, 1/7, 0), ×2, 34 cm⁻¹, 3.8 km/s, 22 ps, 3.3%; branch 3 at q = (0, 0, 1/5), ×2, 58 cm⁻¹, 6.5 km/s, 7.7 ps, 2.8%; branch 3 at q = (0, 1/7, 0), ×2, 57 cm⁻¹, 6.2 km/s, 6.7 ps, 2.7%; branch 1 at q = (0, 0, 1/5), ×2, 31 cm⁻¹, 3.5 km/s, 21 ps, 2.2%; branch 3 at q = (1/9, 1/7, −2/9), ×4, 80 cm⁻¹, 6.2 km/s, 3.3 ps, 2.0%. The modes nearest Γ also stand for the longer waves that the mesh misses, so their shares, and those of the lowest frequencies, depend on the mesh.", "It would be 10% higher without four-phonon scattering, the same with one isotope of each element, and the same by relaxation times. Tunnelling between modes gives 24% of it, or 0.73 W/(m K), which is left out of the shares of the heat above. Our own correction for the longest sound waves, which phono3py's mesh samples poorly, gives 13% of the conductivity. In grains of 100 nm, whose walls scatter every phonon, it is 2.64 W/(m K), or 86% as much. That includes 0.73 W/(m K) of tunnelling, which was calculated again with the walls' scattering added to the modes' widths. Of the heat in those grains, tunnelling aside, half is carried below 82 cm⁻¹ and nine tenths below 232, and the lowest three branches carry 65%. With tunnelling, the conductivity within such a grain is 2.44 W/(m K) along a, 2.62 along b and 2.71 along c. Tunnelling isn't calculated again for the mean values without four-phonon scattering and with one isotope of each element, but is held at 0.73 W/(m K).", "By the fitted force constants, the lowest optical mode at Γ is 104 cm⁻¹, with 52% of its kinetic energy on Ir, 19% on O (10% on O2), 17% on Ca and 11% on Ga; and the lowest mode of the waves that double the cell, at q = (0, 0, 1/2), is 72 cm⁻¹, moving the atoms mostly along a, with 45% of its kinetic energy on Ir, 20% on O, 18% on Ga and 17% on Ca. A mode can be low because its atoms are heavy, so these shares needn't show which atom is held most loosely.", "At 600 K its phonons are strongly damped. Heat then also shifts their frequencies, which is left out, and can change the value by a third or more.", "A separate calculation of its harmonic spectrum, by frozen waves, found no imaginary mode at its own wavevectors.", "The remaining notes are on the crystal's structure and ground state.", "The ground state's band edges weren't searched for again with spin–orbit coupling, so its gap with that may be too wide.", "Without a U, the gap in r²SCAN of a compound with moments on an open d shell can be several times too narrow.", "By the formula's charges, its Ir has four 5d electrons, and in an octahedron spin–orbit coupling usually leaves such an ion with no moment (J = 0). So the real crystal may well have no moments on Ir, and no order of them. In our tests K₂OsBr₆ and Ba₂YIrO₆ kept their moments even with the coupling, though both are really non-magnetic (Warzanowski et al., doi:10.1103/PhysRevB.108.125120, 2023; and Hammerath et al., arXiv:1707.06027, 2017)."]}, "run_times": {"this_property": ["Drawing of randomly displaced supercells: 4 s on 4 vCPUs (Intel Xeon).", "r²SCAN single point, 38 runs (spin-polarised): from 3.6 min (120 atoms, 12 k-points) to 44 min (200 atoms, 16 k-points) on 16 vCPUs (Intel Xeon), summing to 8.9 h.", "r²SCAN single point, 2 runs (200 atoms, 40 k-points, spin-polarised): 29 to 40 min each on 32 vCPUs (Intel Xeon).", "phono3py and FourPhonon, phonon Boltzmann transport with three-phonon scattering and randomly sampled four-phonon processes, after a fit of force constants to given forces (20 atoms, 315 three-phonon q-points): 8.4 min on 16 vCPUs (Intel Xeon).", "Together these used 181 vCPU-hours."]}}